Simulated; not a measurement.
{"formula": "DyPtAs", "space_group": "P6_3/mmc", "property": "optical response and colour of a metal", "method": {"name": "r²SCAN", "program": "our DFT code", "known_error": "In our tests on 21 metals, its reflectance near 633 nm missed the measured one by 4 percentage points in the median, but by 19 to 28 in copper, TiN and AuAl₂, and in an earlier test by 38 in VN."}, "notes": ["The spectrum is that of independent particles, without local fields or spin–orbit coupling. The free electrons' damping isn't calculated, but taken as 0.1 eV. The transitions between bands are smeared by 0.1 eV, and their lifetimes, which would smooth peaks and dips, are left out.", "A reflectance is a flat surface's at normal incidence, and the colour is that of its mirror reflection in daylight. They and ε are means over polarisations. The film is free-standing and has that mean ε, and the sunlight is AM1.5G. The sphere is far smaller than the wavelength, and a value for a range is a mean over photon energy.", "The 4f electrons of Dy are held in the core, so every transition from or to them is missing.", "The lowest plasmon is taken as the first energy at which ε₁ rises through zero with an ε₂ under 2, or under 5 if that zero is sharp. The strongest peak of energy loss can lie far higher. Over 8 eV ε₁ often grazes zero, so the plasmon can be many eV wide, and another zero could have counted. Its energy hasn't been tested against measurement.", "The remaining notes are on the crystal's structure and ground state.", "Dy is calculated as trivalent, with its 4f electrons held in the core, so their moment and levels are left out. Its PAW file is pslibrary's, regenerated with an added f projector that was set by agreement with VASP.", "The ground state's values with spin–orbit coupling are our DFT code's without it, plus the changes that VASP finds in r²SCAN, since our DFT code can't add it with our PAW files that hold 4f electrons in the core."], "caution": "The crystal's structure or ground state is in some doubt; see the notes after the results.", "values": {"unscreened_plasma_energy_of_free_electrons_eV": 3.0, "least_unscreened_plasma_energy_over_polarisations_eV": 2.7, "polarisation_of_plasmon_and_onset": "along c", "lowest_plasmon_eV": 14.87, "interband_onset_eV": null, "reflectance_percent": {"450 nm": 40, "550 nm": 43, "633 nm": 45, "650 nm": 45}, "permittivity_at_633_nm": {"ε1": 4.3, "ε2": 14}, "interband_ε2": {"0.5 eV": 9.0, "0.75 eV": 37, "1 eV": 23, "1.25 eV": 18, "1.5 eV": 21, "2 eV": 14, "3 eV": 12, "5 eV": 8.9}, "colour_CIELAB": {"L*": 72, "a*": 1, "b*": 3, "C*": 3}, "sunlight_absorbed_by_an_opaque_piece_percent": 52, "daylight_through_a_10_nm_film_percent": 31, "width_of_hyperbolic_range_eV": 0.0, "absorption_of_a_small_sphere_in_water_um2_per_um3": {"400 to 700 nm": 15, "700 to 1350 nm": 5.8}, "mean_interband_ε2_from_800_to_2500_nm": 23}, "structure": {"cell": {"a": 4.265, "c": 15.238}, "sites": [["Dy", "2a", 0, 0, 0], ["Dy", "2b", 0, 0, 0.25], ["Pt", "4f", "1/3", "2/3", 0.1354], ["As", "4f", "1/3", "2/3", 0.6165]], "relaxed_in": "r²SCAN", "starting_structure": "a calculated one from the Materials Project"}, "ground_state": {"method": "r²SCAN", "program": "our DFT code", "energy_above_hull_meV_per_atom": 0, "magnetic_order_without_4f_moments": "none"}, "notes_on_the_results": {"notes": ["The free electrons' plasma energy is 3.00 eV (2.7 across c and 3.5 along c). The plasmon is given for light polarised along c, where the crystal conducts best. That polarisation's ε₁ first rises through zero at 0.62 eV, but with an ε₂ of 23 that is too damped to count as a plasmon. The lowest zero that is sharp, or has little loss, is the plasmon at 14.87 eV.", "Up to 8 eV, the mean ε₂ of the transitions between bands has local peaks of 36 at 0.8 eV and 8.7 at 7.6 eV. For light polarised along c, the ε₂ of the transitions between bands is already over 1 at 0.3 eV, the lowest energy that is looked at, so no onset is given. A clear window, in which it stays under 1 just above the plasmon, is looked for only where the plasmon lies under 5 eV.", "At 633 nm, by axis, ε is 7.0 + 15i across c and −1.0 + 12i along c. Depending on the polarisation, it reflects 44% across c and 47% along c, a contrast of 4 points by the unrounded values.", "The absorption of a small sphere of it in water has no strong, clear peak between 0.5 and 5 eV, but rises to 42 μm² per μm³ by 5 eV. The sphere's plasmon needs ε₁ near −3.5 and a small ε₂.", "From 6.11 eV to 6.87 eV, ε₁ is negative for one polarisation and positive for another, and that is the widest of several such stretches. But to count as hyperbolic it has to be larger in size than ε₂ in both, and no such range is 0.05 eV wide. Within that stretch it comes nearest at 6.36 eV, where ε is −0.86 + 8.0i across c and 3.1 + 5.6i along c.", "The remaining notes are on the crystal's structure and ground state.", "Learned potentials relaxed some other structures of this formula and put them higher, and DFT didn't calculate them, so one may still be lower."]}, "run_times": {"this_property": ["Our DFT code, r²SCAN single point with independent-particle optics (12 atoms, 300 k-points, 109 empty bands): 43 min on 4 vCPUs (AMD EPYC)."]}}